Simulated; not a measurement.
{"subject": "A step of wet etching: the Ge–Si bond of GeH₂(SiH₃)–SiH₃, attacked in water by water, helped by NH₃, with 3 further water molecules", "context": "The cluster is a free molecule that stands for one site of SiGe, with no lattice to hold it. The etchant is met in ammonia and the SC-1 clean. Clusters and etchants are crossed systematically, so this needn't be a workable etch, and one step's rate isn't a film's etch rate.", "cluster_smiles": "[SiH3][GeH2:1][SiH3:2]", "etchant_smiles": "[OH2:3].N", "numbered_atoms": "1 is the centre, 2 leaves it, and 3 or an atom like it attacks. Protons on N, O, S and halogens are free to move, so the names are of the starting forms.", "total_charge": 0, "method": {"search": "A learned potential (OrbMol-v2), with a correction for the solvent that we fitted to DFT, searched at random for the complexes, intermediates and saddles, with protons passing directly or by way of the other molecules. It kept only paths on which the named etchant breaks the named bond, though a water may bind the centre too, and which leave the cluster's other bonds whole. So an attack by another of the molecules, on another bond or on a capping group may be faster. Most of that search ran on a quicker network that we taught to copy the potential, which then refined the lowest. All structures are closed shells, so no path by way of radicals, or of the solid's own electrons and holes, was searched.", "structures_and_vibrations": "B3LYP-D4 in PySCF, in a C-PCM continuum of water with SMD's radii (but at least 2 Å for metals), then converged the lowest candidates, followed each saddle downhill to both its ends by relaxations in short steps, and gave the vibrations, by differences of its forces. Its basis is def2-SVP on H to F, and def2-TZVP on heavier atoms without the main groups' f functions, with diffuse functions on N, chalcogens and halogens. Every structure, vibration and energy here is from DFT or beyond. ", "energies": "Final energies are single points by PySCF, in the def2-TZVPD basis with density fitting, in SMD's continuum of water at 25 °C, with SMD18's radii for Br and I and at least 2 Å for each metal. Elements past Kr have def2's scalar-relativistic core potentials, and there is no other relativity, no spin–orbit coupling and no counterpoise correction. The second continuum is C-PCM, with 1.2 times the van der Waals radii (1.32 Å for H, and at least 2.4 Å for metals) and no surface tensions. The values in a vacuum are on the same structures. There most ions with two or more negative charges don't bind their last electrons, which only the basis holds in. CCSD(T) is a composite estimate of its basis limit in a vacuum, with ωB97M-V's solvation energy added: Hartree–Fock in quadruple zeta, MP2's correlation extrapolated from triple and quadruple zeta (both by PySCF), and Psi4's DLPNO-CCSD(T) less its local MP2 in triple zeta, with its normal cut-offs, but for a tight one on pairs and looser ones on triples. The bases are jun-cc-pV(n+d)Z for H, B to F and Al to Cl, cc-pwCVnZ for the d block, and aug-cc-pwCVnZ less its highest diffuse shell for the heavier p block, with core potentials from Cu on. The d block's outer cores and the heavier p block's d shells are correlated, and other cores are frozen. On 14 small reactions of ours, the local approximation was 0.014 eV (0.6% of their mean size) from canonical CCSD(T) on average, and at most 0.04 eV (3%), and bound every complex a little too weakly.", "charges_and_bond_orders": "Charges, Wiberg's bond orders (both in intrinsic atomic orbitals) and frontier levels are ωB97M-V's in SMD. Atoms are numbered by their lines in that point's own structure, and angles are in degrees.", "free_energies": "A free energy adds to each method's energy the zero-point and thermal terms of a rigid rotor and harmonic oscillator, with Grimme's free-rotor entropy for soft modes, at 1 mol/L. Each state is the lowest arrangement that was found for it, with no symmetry number or entropy of conformers, so values are for one bond. Changes of conformer and of hydrogen bonds, the moves of protons away from an intermediate's centre or within the reactants' and products' complexes, and a metal's uptake of water are all taken to be fast.", "barriers_and_rates": "The barrier is the largest rise in free energy along the path, from the separate reactants, their complex, or any intermediate that is reached before that rise's top. B3LYP-D4, with estimated thermal terms, judges which minima off the path are so reached. But where such a minimum seemed deep enough to raise the barrier, and its way in lay within about 30 kJ/mol of that top, ωB97M-V at 25 °C settles it for all methods. Every method's barrier is along the path that is lowest by ωB97M-V, which needn't be its own lowest. Rates are Eyring's, with no tunnelling or recrossing. The continuum is that of pure water at 25 °C at every temperature, which is a rough stand-in for a hot or concentrated bath, and its own entropy is counted in the energy. Bringing molecules together costs a gas's entropy here, so a barrier from the separate reactants probably grows too fast with temperature, by roughly 15 kJ/mol in 100 K, and these rates give no reliable activation energy."}, "known_errors": "These calculations missed their check against measurements, in every method. On 31 measured rates of molecules in water, ωB97M-V's barriers are 13 kJ/mol (17%) off on average, which is over a hundredfold in rate. It orders 49 of 53 clearly different pairs of molecules' rates rightly, but its differences are about as far off as the measured ones are large. Against 19 etch rates of Si, Ge and their compounds, each taken as one site's barrier, it's 27 kJ/mol (30%) off, and orders only 16 of 21 clear pairs rightly, so it doesn't predict selectivities. Its 22 activation energies are 30 kJ/mol (51%) too low on average. No molecule tested an oxidation, fluoride's attack on Si, or any bond of Si or Ge but Si–O, and nothing tested HfO₂, ZrO₂, a low-k film or any III–V compound but AlN. For bonds of Ge, ωB97M-V rightly makes SiGe slower than Si in TMAH, but with a barrier 40 kJ/mol (46%) too high. That of Ge in H₂O₂ is 57 (83%) too high, which wrongly makes it slower than Si there, though it really etches far faster. Water's own path also runs in such a bath, so a barrier above water's doesn't mean that this etchant slows the step. In our own tests, three new searches in place of the one, with an earlier and less thorough way of following them up, moved 102 barriers by 4 kJ/mol (6%) on average, 13 of them by over 10, and by at most 26. Converging and vibrating the structures again in a triple-zeta basis on every atom moved 21 smaller cases' barriers by 1.2 kJ/mol (1.4%) on average, and by at most 4. The forces leave out the grid's response. Adding it, on a finer grid, moved 34 structures' free energies by 0.3 kJ/mol on average (0.4% of a typical barrier), and by at most 3.", "separate_reactants": {"about": "The zero of every level is the cluster alone at 1 mol/L, and the etchant together with its waters at 1 mol/L, each in the continuum.", "cluster": {"centre": "Ge2", "centre's_charge": 0.05, "centre's_neighbours": [{"atoms": "Ge2–Si3", "group": "SiH₃, which leaves", "length_ang": 2.391, "bond_order": 1.0, "charge": 0.44}, {"atoms": "Ge2–Si1", "group": "SiH₃", "length_ang": 2.391, "bond_order": 1.0, "charge": 0.44, "angle_from_the_leaving_atom": 111}, {"atoms": "Ge2–H7", "group": "H", "length_ang": 1.545, "bond_order": 0.97, "charge": -0.07, "angle_from_the_leaving_atom": 109}, {"atoms": "Ge2–H8", "group": "H", "length_ang": 1.545, "bond_order": 0.97, "charge": -0.07, "angle_from_the_leaving_atom": 109}], "highest_filled_eV": -9.633, "lowest_empty_eV": 1.108}, "etchant_with_its_waters": {"molecules": "NH₃ + 4 H₂O", "highest_filled_eV": -10.638, "imaginary_modes_counted_as_real_per_cm": ["34i"]}}, "mechanism": "direct: no adduct of the new group was found to lie on the path", "lowest_path_found": [{"point": "the reactants' complex", "molecules": "GeSi₂H₈ + NH₃ + 4 H₂O", "free_energy_at_25_C_kJ_per_mol": {"ωB97M-V": 27.9, "PBE0-D3(BJ)": 26.5, "r²SCAN-D4": 27.8, "LC-ωPBE-D3(BJ)": 26.0, "ωB97M-V in C-PCM": 40.0}, "energy_without_thermal_terms_by_ωB97M-V_kJ_per_mol": -24.7, "centre": "Ge2", "centre's_charge": 0.04, "centre's_neighbours": [{"atoms": "Ge2–Si3", "group": "SiH₃, which leaves", "length_ang": 2.392, "bond_order": 1.0, "charge": 0.43}, {"atoms": "Ge2–Si1", "group": "SiH₃", "length_ang": 2.391, "bond_order": 1.0, "charge": 0.43, "angle_from_the_leaving_atom": 111}, {"atoms": "Ge2–H12", "group": "H", "length_ang": 1.542, "bond_order": 0.96, "charge": -0.07, "angle_from_the_leaving_atom": 110}, {"atoms": "Ge2–H13", "group": "H", "length_ang": 1.546, "bond_order": 0.97, "charge": -0.07, "angle_from_the_leaving_atom": 109}]}, {"point": "held point 1", "what": "No lower saddle was found for this part, in which Ge2–O8 forms, Ge2–Si3 breaks and H27 moves from O8 to O7. In its place this is the structure relaxed with Ge2–Si3 held apart, from which DFT falls to the bonded side when it's let go.", "force_left_on_that_bond_eV_per_ang": 0.14, "free_energy_at_25_C_kJ_per_mol": {"ωB97M-V": 151.8, "PBE0-D3(BJ)": 150.2, "r²SCAN-D4": 152.0, "LC-ωPBE-D3(BJ)": 160.0, "ωB97M-V in C-PCM": 160.3}, "energy_without_thermal_terms_by_ωB97M-V_kJ_per_mol": 97.5, "centre": "Ge2", "centre's_charge": 0.63, "centre's_neighbours": [{"atoms": "Ge2–Si3", "group": "SiH₃, which leaves", "length_ang": 3.905, "bond_order": 0.05, "charge": -0.29}, {"atoms": "Ge2–Si1", "group": "SiH₃", "length_ang": 2.396, "bond_order": 0.97, "charge": 0.39, "angle_from_the_leaving_atom": 68}, {"atoms": "Ge2–O8", "group": "OH", "length_ang": 1.861, "bond_order": 0.68, "charge": -0.85, "hydrogen_bonds_accepted": 1, "angle_from_the_leaving_atom": 173}, {"atoms": "Ge2–H12", "group": "H", "length_ang": 1.541, "bond_order": 0.94, "charge": -0.09, "angle_from_the_leaving_atom": 72}, {"atoms": "Ge2–H13", "group": "H", "length_ang": 1.535, "bond_order": 0.95, "charge": -0.09, "angle_from_the_leaving_atom": 85}]}, {"point": "intermediate 1", "what": "an intermediate with the bond broken and a new group on the centre", "molecules": "GeSiH₆O + SiH₃⁻ + NH₄⁺ + 3 H₂O", "free_energy_at_25_C_kJ_per_mol": {"ωB97M-V": 144.5, "PBE0-D3(BJ)": 138.9, "r²SCAN-D4": 138.4, "LC-ωPBE-D3(BJ)": 153.7, "ωB97M-V in C-PCM": 147.5}, "energy_without_thermal_terms_by_ωB97M-V_kJ_per_mol": 90.4, "centre": "Ge2", "centre's_charge": 0.64, "centre's_neighbours": [{"atoms": "Ge2–Si3", "group": "SiH₃, which leaves", "length_ang": 4.284, "bond_order": 0, "charge": -0.25}, {"atoms": "Ge2–Si1", "group": "SiH₃", "length_ang": 2.394, "bond_order": 0.98, "charge": 0.41, "angle_from_the_leaving_atom": 65}, {"atoms": "Ge2–O4", "group": "OH", "length_ang": 1.837, "bond_order": 0.72, "charge": -0.82, "hydrogen_bonds_accepted": 2, "angle_from_the_leaving_atom": 45}, {"atoms": "Ge2–H12", "group": "H", "length_ang": 1.541, "bond_order": 0.94, "charge": -0.1, "angle_from_the_leaving_atom": 128}, {"atoms": "Ge2–H13", "group": "H", "length_ang": 1.543, "bond_order": 0.94, "charge": -0.1, "angle_from_the_leaving_atom": 118}]}, {"point": "saddle 1", "what": "Between the two ends of its descents, H22 moves from O6 to Si3.", "unstable_mode_per_cm": "1156i", "that_mode_mostly_changes": ["O6–H22", "Si3–H22"], "free_energy_at_25_C_kJ_per_mol": {"ωB97M-V": 154.0, "PBE0-D3(BJ)": 141.7, "r²SCAN-D4": 133.6, "LC-ωPBE-D3(BJ)": 156.6, "ωB97M-V in C-PCM": 155.2}, "energy_without_thermal_terms_by_ωB97M-V_kJ_per_mol": 112.2, "centre": "Ge2", "centre's_charge": 0.63, "centre's_neighbours": [{"atoms": "Ge2–Si3", "group": "SiH₃, which leaves", "length_ang": 4.181, "bond_order": 0, "charge": 0.02}, {"atoms": "Ge2–Si1", "group": "SiH₃", "length_ang": 2.399, "bond_order": 0.97, "charge": 0.39, "angle_from_the_leaving_atom": 68}, {"atoms": "Ge2–O6", "group": "OH", "length_ang": 1.807, "bond_order": 0.79, "charge": -0.88, "hydrogen_bonds_accepted": 2, "angle_from_the_leaving_atom": 42}, {"atoms": "Ge2–H12", "group": "H", "length_ang": 1.547, "bond_order": 0.93, "charge": -0.11, "angle_from_the_leaving_atom": 123}, {"atoms": "Ge2–H13", "group": "H", "length_ang": 1.548, "bond_order": 0.93, "charge": -0.12, "angle_from_the_leaving_atom": 125}], "other_changing_bonds": [{"atoms": "Si3–H22", "length_ang": 1.829, "bond_order": 0.56}, {"atoms": "O6–H22", "length_ang": 1.252, "bond_order": 0.38}]}, {"point": "the products' complex", "molecules": "GeSiH₆O + SiH₄ + NH₃ + 3 H₂O", "free_energy_at_25_C_kJ_per_mol": {"ωB97M-V": 31.4, "PBE0-D3(BJ)": 44.6, "r²SCAN-D4": 36.0, "LC-ωPBE-D3(BJ)": 36.4, "ωB97M-V in C-PCM": 38.9}, "energy_without_thermal_terms_by_ωB97M-V_kJ_per_mol": -12.8, "centre": "Ge2", "centre's_charge": 0.64, "centre's_neighbours": [{"atoms": "Ge2–Si3", "group": "SiH₄, which leaves", "length_ang": 4.152, "bond_order": 0, "charge": 0.57}, {"atoms": "Ge2–Si1", "group": "SiH₃", "length_ang": 2.391, "bond_order": 0.99, "charge": 0.42}, {"atoms": "Ge2–O7", "group": "OH", "length_ang": 1.83, "bond_order": 0.74, "charge": -0.84, "hydrogen_bonds_accepted": 2}, {"atoms": "Ge2–H12", "group": "H", "length_ang": 1.544, "bond_order": 0.94, "charge": -0.1}, {"atoms": "Ge2–H13", "group": "H", "length_ang": 1.544, "bond_order": 0.93, "charge": -0.1}]}], "barrier": {"at_25_C_kJ_per_mol": {"ωB97M-V": 154.0, "PBE0-D3(BJ)": 150.2, "r²SCAN-D4": 152.0, "LC-ωPBE-D3(BJ)": 160.0, "ωB97M-V in C-PCM": 160.3}, "range_over_the_methods_kJ_per_mol": 10.1, "that_range_as_percent_of_ωB97M-V's_barrier": 7, "by_ωB97M-V_it_runs": "from the separate reactants to saddle 1", "its_parts_by_ωB97M-V_kJ_per_mol": {"energy_in_a_vacuum": 125.1, "the_continuum": -12.9, "zero_point_energy": -8.3, "thermal_enthalpy": -0.4, "minus_T_times_entropy": 50.5}, "the_same_rise_by_the_structures'_B3LYP-D4_kJ_per_mol": 148.0}, "rates": [{"celsius": 25, "barrier_by_ωB97M-V_kJ_per_mol": 154.0, "log10_of_the_rate_per_second_with_1_mol_per_L_of_etchant": {"ωB97M-V": -14.2, "PBE0-D3(BJ)": -13.5, "r²SCAN-D4": -13.8, "LC-ωPBE-D3(BJ)": -15.2, "ωB97M-V in C-PCM": -15.3}, "log10_of_the_dilute_rate_constant_from_the_separate_reactants_by_ωB97M-V_L_per_mol_s": -14.2}, {"celsius": 80, "barrier_by_ωB97M-V_kJ_per_mol": 163.8, "log10_of_the_rate_per_second_with_1_mol_per_L_of_etchant": {"ωB97M-V": -11.4, "PBE0-D3(BJ)": -10.8, "r²SCAN-D4": -11.0, "LC-ωPBE-D3(BJ)": -12.2, "ωB97M-V in C-PCM": -12.3}}], "net_reaction": {"about": "That bond's reaction with the neutral reagent, between separate molecules in the continuum with no explicit water, each at 1 mol/L but for water, which is pure. Against eight measured equilibria, ωB97M-V's net reactions are 28 kJ/mol (109%) too favourable for the four in which HF replaces a borate's OH, and 6 (47%) off on average for the rest.", "smiles": "O + [SiH3][GeH2][SiH3] >> [OH][GeH2][SiH3] + [SiH4]", "free_energy_at_25_C_kJ_per_mol": {"ωB97M-V": -3.8, "PBE0-D3(BJ)": 12.1, "r²SCAN-D4": 2.0, "LC-ωPBE-D3(BJ)": 5.4, "CCSD(T)": 4.0, "ωB97M-V in C-PCM": -3.7}, "energy_without_thermal_terms_by_ωB97M-V_kJ_per_mol": 14.4}, "starts_in_the_search": 28357, "series": ["Ge–SiH₃, with H or SiH₃ on the centre, in which what changes is the number of SiH₃ groups on the centre", "Ge(SiH₃)–SiH₃, with H or OH on the centre, in which what changes is the number of OH groups on the centre", "Ge(SiH₃)–SiH₃, with H or F on the centre, in which what changes is the number of F groups on the centre", "MH₂ with two M′H₃ groups, one of which leaves, in which what changes is the elements M and M′", "GeH₂(SiH₃)–SiH₃ with each etchant"], "structures_ang": {"the separate cluster": ["Si -1.481 -1.152 -0.720", "Ge -0.502 0.791 0.270", "Si 1.864 0.550 0.514", "H -1.223 -2.344 0.131", "H -2.951 -0.991 -0.875", "H -0.888 -1.396 -2.061", "H -0.806 2.025 -0.609", "H -1.141 1.042 1.655", "H 2.465 1.764 1.126", "H 2.170 -0.618 1.382", "H 2.494 0.328 -0.813"], "the reactants' complex": ["Si -0.801 1.228 2.296", "Ge -1.997 0.224 0.485", "Si -2.721 1.873 -1.088", "O 0.015 -0.303 -2.951", "N 0.932 -2.176 1.877", "O 1.300 1.395 -1.226", "O 2.224 -1.967 -2.195", "O 2.422 -0.597 0.260", "H -1.650 2.265 2.939", "H 0.436 1.882 1.795", "H -0.426 0.225 3.326", "H -1.120 -0.835 -0.213", "H -3.238 -0.507 1.047", "H -3.330 1.240 -2.287", "H -3.736 2.755 -0.454", "H -1.578 2.715 -1.525", "H -0.714 -0.716 -2.464", "H 0.381 0.369 -2.324", "H -0.016 -2.243 1.499", "H 0.840 -1.851 2.843", "H 1.302 -3.128 1.920", "H 0.791 2.008 -0.677", "H 1.690 0.738 -0.597", "H 1.458 -1.472 -2.556", "H 1.881 -1.168 0.904", "H 3.268 -0.423 0.699", "H 2.389 -1.529 -1.332"], "held point 1": ["Si -0.643 1.502 -0.786", "Ge 1.381 0.253 -1.075", "Si 1.713 2.912 1.766", "O 0.449 -0.020 2.816", "N -0.413 -2.262 1.392", "O -2.486 -1.860 -0.433", "O -1.258 -1.997 -2.846", "O 1.176 -0.845 -2.563", "H -1.518 1.226 -1.961", "H -1.372 1.090 0.437", "H -0.372 2.960 -0.752", "H 2.617 1.118 -1.390", "H 1.696 -0.777 0.018", "H 0.710 4.022 2.071", "H 2.761 3.308 2.805", "H 2.375 3.580 0.566", "H -0.247 0.331 3.393", "H 0.828 0.791 2.362", "H -0.724 -2.957 2.077", "H 0.389 -2.641 0.876", "H -0.115 -1.386 1.890", "H -1.193 -2.062 0.716", "H -2.076 -1.862 -1.338", "H -2.940 -1.008 -0.356", "H -1.720 -1.498 -3.536", "H 1.350 -0.357 -3.383", "H -0.368 -1.561 -2.765"], "intermediate 1": ["Si 3.027 0.626 2.420", "Ge 2.712 0.294 0.070", "Si -0.875 0.135 2.407", "O 0.917 0.203 -0.307", "N -0.070 -1.809 -1.913", "O -0.543 1.972 -1.736", "O -2.857 1.004 -0.573", "O -2.842 -1.536 -1.572", "H 2.502 -0.520 3.201", "H 4.492 0.735 2.663", "H 2.379 1.884 2.865", "H 3.231 1.464 -0.789", "H 3.309 -1.031 -0.448", "H -1.162 -1.157 3.162", "H -0.607 1.023 3.615", "H -2.338 0.550 2.201", "H 0.365 0.165 0.555", "H 0.214 -1.653 -2.886", "H 0.358 -1.068 -1.296", "H -1.116 -1.756 -1.839", "H 0.253 -2.736 -1.619", "H -0.487 1.716 -2.669", "H 0.075 1.356 -1.263", "H -2.601 0.893 0.362", "H -2.056 1.395 -1.003", "H -3.372 -1.542 -2.383", "H -2.907 -0.608 -1.224"], "saddle 1": ["Si 3.134 -1.959 1.199", "Ge 1.431 -0.591 2.190", "Si 1.086 -0.758 -1.973", "O -1.932 2.778 -1.375", "N -2.242 -0.646 0.767", "O 0.339 0.052 0.902", "O -2.624 0.191 -1.924", "O -0.177 2.633 0.695", "H 3.913 -1.201 0.187", "H 2.544 -3.160 0.554", "H 4.069 -2.414 2.264", "H 2.033 0.619 2.944", "H 0.556 -1.403 3.176", "H 1.780 -2.078 -2.217", "H -0.108 -0.890 -2.901", "H 1.957 0.189 -2.766", "H -1.282 2.752 -0.624", "H -1.472 3.235 -2.094", "H -1.208 -0.404 0.910", "H -2.398 -1.647 0.922", "H -2.827 -0.114 1.419", "H 0.677 -0.288 -0.254", "H -2.494 -0.395 -0.217", "H -2.362 1.137 -1.785", "H -1.850 -0.214 -2.351", "H -0.582 2.917 1.528", "H 0.041 1.660 0.824"], "the products' complex": ["Si -1.068 -1.244 2.400", "Ge -0.614 -1.799 0.119", "Si -2.768 1.345 -1.528", "O 0.562 1.864 0.669", "N 0.972 -0.523 -3.101", "O 2.224 1.274 2.767", "O 0.661 -0.603 -0.424", "O 2.970 -0.903 1.093", "H -2.076 -2.191 2.941", "H 0.178 -1.346 3.199", "H -1.599 0.139 2.490", "H -0.022 -3.212 -0.071", "H -1.826 -1.625 -0.823", "H -3.866 0.390 -1.818", "H -1.591 1.020 -2.368", "H -2.399 1.256 -0.095", "H 0.555 0.976 0.222", "H -0.360 2.020 0.925", "H 1.810 -1.005 -3.433", "H 1.036 0.443 -3.433", "H 0.177 -0.946 -3.586", "H 2.880 1.983 2.835", "H 1.601 1.569 2.056", "H -3.226 2.724 -1.834", "H 0.781 -0.587 -1.436", "H 2.188 -0.838 0.497", "H 2.821 -0.180 1.738"]}, "run_times": ["search by a learned potential (OrbMol-v2) plus a model of solvation, 3 runs (27 atoms): 699 to 821 s each on 32 vCPUs (AMD EPYC, Intel Xeon).", "convergence of saddles, with the descents to their ends, by B3LYP-D4 in C-PCM water, in PySCF, 6 runs (27 atoms): 514 to 1,022 s each on 8 vCPUs (AMD EPYC, Intel Xeon).", "relaxation of the lowest candidates by B3LYP-D4 in C-PCM water, in PySCF, 5 runs (27 atoms): 365 to 458 s each on 8 vCPUs (AMD EPYC, Intel Xeon).", "vibrations by B3LYP-D4 in C-PCM water, in PySCF, 5 runs (27 atoms): 698 to 792 s each on 16 vCPUs (AMD EPYC, Intel Xeon).", "def2-TZVPD single points in PySCF, in four functionals in SMD water, and in ωB97M-V also in C-PCM and a vacuum, 13 runs (3 to 27 atoms): 18 to 956 s each on 4 vCPUs (AMD EPYC).", "search by a learned potential (OrbMol-v2) plus a model of solvation, 3 runs (11 to 16 atoms): 19 to 433 s each on 16 vCPUs (AMD EPYC).", "relaxation of the lowest candidates by B3LYP-D4 in C-PCM water, in PySCF, 9 runs (3 to 16 atoms): 15 to 155 s each on 4 vCPUs (AMD EPYC).", "vibrations by B3LYP-D4 in C-PCM water, in PySCF, 6 runs (3 to 16 atoms): 7 to 268 s each on 4 vCPUs (AMD EPYC).", "search by a learned potential (OrbMol-v2) plus a model of solvation, 3 runs (3 to 9 atoms): 10 to 30 s each on 4 vCPUs (AMD EPYC)."]}